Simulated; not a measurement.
{"step": "CH3CH* → CH3C* + H*", "face": "C54-TiSi₂(131)", "about": "Part of a network of reactions for the thermal atomic layer deposition of TiSi2 on itself. The slab was cut from the crystal at rev-vdW-DF2's lattice (a = 4.805, b = 8.267, c = 8.541 Å), and is 7.5 Å thick, with its lowest 50% of atoms held and Si and Ti outermost. In rev-vdW-DF2 its surface energy is 10% above that of the lowest face that was tried, (111), at chemical potentials midway between those of the film's equilibria with its two neighbouring solids. In rev-vdW-DF2's tests of this slab with Cl, CO and an adatom, a finer k-mesh than the energies' moved an energy of adsorption by up to 0.01 eV (0.8%), a wider cell (where the site was the same) by 0.008 eV (0.5%), and more held layers by 0.01 eV (0.7%), where the percentages are of those energies' mean size. By rev-vdW-DF2's static energies this ending would take up more Si even at the film's Si-poor limit, so a lone fragment here binds to a face that would probably be partly covered. The film is taken to be this form of the crystal, though it may grow in another, or be amorphous.", "method": "Plane-wave PAW DFT in our DFT code. rev-vdW-DF2 made the structures and vibrations, from starts that learned potentials proposed, and r²SCAN+rVV10, optB88-vdW and RPBE are single points on those structures. optB88-vdW is close kin to rev-vdW-DF2, so their agreement shows little, and RPBE has no dispersion, so it binds large fragments too weakly. A star marks what is adsorbed. Each fragment is alone in its cell on a clean face, where a film that grows is crowded and rough. Energies are electronic, with no zero-point energy unless they say so. The slab is Ti24Si48, with its lowest 36 atoms held, in a cell of 1.11 nm² by 25 Å, with a dipole correction. Its k-mesh is 2×2 shifted for structures and 3×3 shifted for energies, which are extrapolated from a Gaussian smearing of 0.2 eV. Each energy had a search for lower electronic states. rev-vdW-DF2's also tested for a magnet, and the other methods have spin only where it found one. Wavenumbers are with the slab held still, so by the reduced mass the stretch of a bond to one of its atoms is too low, by up to about half where that atom is much the lighter. Reactants and products are each at their lowest found, and apart, from runs that aren't among those timed here. Atoms count as bonded within 1.22 times the sum of their covalent radii plus 0.1 Å, and hollows of different stacking aren't told apart.", "search": "The learned potential PET-MAD began 18 scans and 40 guesses with the bonds half made, and refined the lowest, which it also tried at 24 other places. Another learned potential climbed from 32 copies of the lowest tops. DFT tried 2 of the lowest paths, and a lower one may exist. Moves between sites and conformers are taken to be faster than the step. One calculator jumped between all these structures, which is the likely cause of any warning on its trajectory's energy.", "known_errors": ["Against 15 barriers of small molecules on Ru, Rh, Ir and NiAl, derived from measurements (three are those of functionals that match molecular beams, one of them RPBE), the mean absolute error was 0.41 eV (46% of the mean size) in rev-vdW-DF2, 0.50 (55%) in r²SCAN+rVV10, 0.35 (39%) in optB88-vdW and 0.16 (18%) in RPBE. On average rev-vdW-DF2 put the 7 from the gas 0.56 eV (77%) too low, the 5 splittings on the surface 0.29 eV (31%) too low and the 3 recombinations 0.28 eV (22%) too high. In rev-vdW-DF2, 29 differences between them of over 0.2 eV (0.87 on average) were 58% off, and 86% had the right sign. So rev-vdW-DF2 missed our pass mark (0.2 eV and 25%, with differences under 50% off and 85% right in sign). RPBE met it. Trends between faces are barely tested. No measured case had a halogen, a precursor or a large ligand, or was on Mo or a silicide.", "A random 162 steps were searched again on PET-MAD alone, about three times as hard and from another seed. In rev-vdW-DF2 its top was over 0.1 eV lower (about 14% of a typical barrier) in 24, and that much higher in 11. Only 10 of the lower ones were converged saddles that lead to the products, and those were at most 0.5 eV lower.", "As a test of the program alone, VASP made r²SCAN+rVV10 single points on the same structures for 1099 steps of smaller fragments without spin. Its barriers differed from our DFT code's by a mean 0.004 eV (0.6% of their mean size), and by at most 0.03."], "outcome": "The top is a saddle that was converged on DFT's forces, with a negative curvature along its mode. DFT relaxations from its two sides gave the structures before and after it. Those could stop at 0.05 eV/Å, so either may be a shelf and no true minimum.", "top_above_the_reactants_eV": {"rev-vdW-DF2": 0.79, "r²SCAN+rVV10": 0.88, "optB88-vdW": 0.83, "RPBE": 0.84, "range": "0.09 eV, 11% of their mean size (0.09 eV without RPBE)"}, "reaction_energy_eV": {"rev-vdW-DF2": 0.31, "r²SCAN+rVV10": 0.36, "optB88-vdW": 0.29, "RPBE": 0.34, "range": "0.07 eV, 22% of their mean size (0.07 eV without RPBE)", "signs": "agree"}, "rates": {"about": "By transition-state theory, at kT/h over the highest in free energy of the top and the two sides, with no tunnelling, diffusion or count of equivalent paths. Where two fragments meet, a constant is per site, and is to be multiplied by both coverages. The adsorbate's atoms vibrate harmonically on a rigid slab, with imaginary modes and those under 50 cm⁻¹ raised to that, which understates the entropy of what is loosely bound.", "°C": [200, 300, 400], "forward": {"rev-vdW-DF2_zero_point_change_to_the_top_eV": -0.14, "rev-vdW-DF2_prefactor_over_the_top_at_300_°C_per_s": "7.4e+12", "log10_rate_constant_per_s": {"rev-vdW-DF2": [5.8, 7.1, 8.0], "r²SCAN+rVV10": [4.9, 6.4, 7.4], "optB88-vdW": [5.4, 6.8, 7.7], "RPBE": [5.3, 6.7, 7.7], "range": [0.9, 0.7, 0.6], "range_without_RPBE": [0.9, 0.7, 0.6]}}, "backward": {"rev-vdW-DF2_zero_point_change_to_the_top_eV": -0.02, "rev-vdW-DF2_prefactor_over_the_top_at_300_°C_per_s": "7.8e+12", "log10_rate_constant_per_s": {"rev-vdW-DF2": [7.9, 8.8, 9.5], "r²SCAN+rVV10": [7.5, 8.5, 9.2], "optB88-vdW": [7.3, 8.3, 9.0], "RPBE": [7.8, 8.7, 9.3], "range": [0.6, 0.5, 0.5], "range_without_RPBE": [0.6, 0.5, 0.5]}}}, "in_rev-vdW-DF2": {"apart": {"CH3CH*": "C to 1 Si and 2 Ti; H to 1 Ti (×2); C to 1 Ti", "CH3C*": "C to 1 Si and 2 Ti; C to 1 Ti; H to 1 Ti", "H*": "H to 2 Ti"}, "along_the_path": {"before": {"eV_against_the_top_on_the_structures_mesh": -0.8, "parting_C1–H2_Å": 1.12, "bonded": "C to 1 Si and 2 Ti; H to 1 Ti (×2); C to 1 Ti"}, "top": {"eV_against_the_top_on_the_structures_mesh": 0.0, "parting_C1–H2_Å": 1.64, "bonded": "C to 1 Si and 2 Ti; H to 1 Ti (×2); C to 1 Ti"}, "after": {"eV_against_the_top_on_the_structures_mesh": -0.44, "parting_C1–H2_Å": 2.57, "bonded": "C to 1 Si and 2 Ti; H to 1 Si and 1 Ti; C to 1 Ti; H to 1 Ti"}}, "at_the_top": {"bonds_to_the_slab_Å": {"C1–Si(s)": [1.88], "C1–Ti(s)": [2.07, 2.18], "H2–Ti(s)": [1.78], "C3–Ti(s)": [2.52], "H5–Ti(s)": [2.08]}, "own_bonds_Å": {"C1–C3": 1.5, "C3–H4": 1.1, "C3–H5": 1.16, "C3–H6": 1.1}, "bader_charge_e": -1.45, "bader_charges_e": {"C1": -1.27, "H2": -0.17, "C3": -0.01, "H4": 0.04, "H5": -0.08, "H6": 0.04}, "work_function_eV": {"clean": 4.38, "with_it": 4.08}, "d_band_centre_of_the_bonded_atoms_when_clean_eV": 1.09, "largest_move_of_a_slab_atom_Å": 0.18, "wavenumbers_cm-1": "1067i 170 204 230 386 412 477 652 984 1013 1107 1334 1392 1495 1634 2407 2930 2993", "structure_Å": "C1 0.00 0.00 0.99; H2 -0.83 -1.41 1.03; C3 -0.52 0.65 2.23; H4 -1.24 0.01 2.77; H5 -1.14 1.61 2.03; H6 0.26 1.00 2.92; Ti(s) -0.14 -1.31 -0.61; Ti(s) -1.09 1.59 -0.04; Si(s) 1.52 0.55 0.02"}}, "run_times": ["a search for a fragment's poses with the learned potential PET-MAD (78 atoms): 235 s on 16 vCPUs (Intel Xeon).", "a search for a step's saddles with the learned potential PET-MAD (78 atoms): 288 s on 16 vCPUs (Intel Xeon).", "rev-vdW-DF2 search for a saddle and its ends in our DFT code, with the learned potential PET-MAD choosing the steps (78 atoms): 449 s on 16 vCPUs (Intel Xeon).", "rev-vdW-DF2 relaxation of a slab in our DFT code (72 atoms): 31 s on 16 vCPUs (AMD EPYC).", "rev-vdW-DF2 single point on a slab in our DFT code, with a search for lower electronic states, 3 runs (72 to 78 atoms): 14 to 919 s each on 16 vCPUs (AMD EPYC, Intel Xeon).", "r²SCAN+rVV10 single point on a slab in our DFT code, with a search for lower electronic states, 2 runs (72 to 78 atoms): 104 to 153 s each on 16 vCPUs (AMD EPYC, Intel Xeon).", "optB88-vdW single point on a slab in our DFT code, with a search for lower electronic states, 2 runs (72 to 78 atoms): 29 to 31 s each on 16 vCPUs (AMD EPYC).", "RPBE single point on a slab in our DFT code, with a search for lower electronic states, 2 runs (72 to 78 atoms): 22 to 40 s each on 16 vCPUs (AMD EPYC, Intel Xeon).", "searches for saddles and their ends with a learned potential, and not DFT (78 atoms): 18 s on one shared H100.", "rev-vdW-DF2 force constants of an adsorbate by finite differences in our DFT code (78 atoms): 311 s on 16 vCPUs (AMD EPYC)."]}